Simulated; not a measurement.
{"step": "Ni(CH2CHCH2)* + H* → Ni* + CH3CHCH2*", "face": "Ni(111)", "about": "Part of a network of reactions for the thermal atomic layer deposition of Ni on itself. The slab was cut from the crystal at rev-vdW-DF2's lattice (a = 3.497 Å), and is 6.1 Å thick, with its lowest 50% of atoms held. It's a magnet in rev-vdW-DF2, with up to 0.7 μB on an atom, and the learned potentials that proposed its structures take no spin. In rev-vdW-DF2's tests of this slab with Cl, CO and an adatom, a finer k-mesh than the energies' moved an energy of adsorption by up to 0.01 eV (0.8%), a wider cell (where the site was the same) by 0.007 eV (0.4%), and more held layers by 0.01 eV (0.6%), where the percentages are of those energies' mean size. r²SCAN+rVV10 makes the clean slab a stronger magnet than rev-vdW-DF2 does (0.81 μB an atom against 0.65), and can stand apart on it: counted from CH₄ and H₂, it puts a C atom 0.48 eV higher, against at most 0.13 on the pure metals without spin.", "method": "Plane-wave PAW DFT in our DFT code. rev-vdW-DF2 made the structures and vibrations, from starts that learned potentials proposed, and r²SCAN+rVV10, optB88-vdW and RPBE are single points on those structures. optB88-vdW is close kin to rev-vdW-DF2, so their agreement shows little, and RPBE has no dispersion, so it binds large fragments too weakly. A star marks what is adsorbed. Each fragment is alone in its cell on a clean face, where a film that grows is crowded and rough. Energies are electronic, with no zero-point energy unless they say so. The slab is Ni64, with its lowest 32 atoms held, in a cell of 0.85 nm² by 22.5 Å, with a dipole correction. Its k-mesh is 2×2 shifted for structures and 3×3 shifted for energies, which are extrapolated from a Gaussian smearing of 0.2 eV. Each energy had a search for lower electronic states. rev-vdW-DF2's also tested for a magnet, and the other methods have spin only where it found one. Wavenumbers are with the slab held still, so by the reduced mass the stretch of a bond to one of its atoms is too low, by up to about half where that atom is much the lighter. Reactants and products are each at their lowest found, and apart, from runs that aren't among those timed here. Atoms count as bonded within 1.22 times the sum of their covalent radii plus 0.1 Å, and hollows of different stacking aren't told apart.", "search": "The learned potential PET-MAD began 64 scans, and refined the lowest. Another learned potential climbed from 32 copies of the lowest tops. DFT tried 3 of the lowest paths, and a lower one may exist. Moves between sites and conformers are taken to be faster than the step. One calculator jumped between all these structures, which is the likely cause of any warning on its trajectory's energy.", "known_errors": ["Against 15 barriers of small molecules on Ru, Rh, Ir and NiAl, derived from measurements (three are those of functionals that match molecular beams, one of them RPBE), the mean absolute error was 0.41 eV (46% of the mean size) in rev-vdW-DF2, 0.50 (55%) in r²SCAN+rVV10, 0.35 (39%) in optB88-vdW and 0.16 (18%) in RPBE. On average rev-vdW-DF2 put the 7 from the gas 0.56 eV (77%) too low, the 5 splittings on the surface 0.29 eV (31%) too low and the 3 recombinations 0.28 eV (22%) too high. In rev-vdW-DF2, 29 differences between them of over 0.2 eV (0.87 on average) were 58% off, and 86% had the right sign. So rev-vdW-DF2 missed our pass mark (0.2 eV and 25%, with differences under 50% off and 85% right in sign). RPBE met it. Trends between faces are barely tested. No measured case had a halogen, a precursor or a large ligand, or was on Mo or a silicide.", "In all 26 whole reactions that were checked against tabulated enthalpies (of metal halides, carbonyls and RuO₄), all four methods put the way from the gaseous precursor to the film too far uphill, by a mean 1.6 to 1.9 eV a molecule (47% to 57% of the mean size). Their spread doesn't show this error, and how it's shared among the steps is unknown.", "A random 162 steps were searched again on PET-MAD alone, about three times as hard and from another seed. In rev-vdW-DF2 its top was over 0.1 eV lower (about 14% of a typical barrier) in 24, and that much higher in 11. Only 10 of the lower ones were converged saddles that lead to the products, and those were at most 0.5 eV lower.", "As a test of the program alone, VASP made r²SCAN+rVV10 single points on the same structures for 1099 steps of smaller fragments without spin. Its barriers differed from our DFT code's by a mean 0.004 eV (0.6% of their mean size), and by at most 0.03."], "outcome": "The top is a saddle that was converged on DFT's forces, with a negative curvature along its mode. DFT relaxations from its two sides gave the structures before and after it. Those could stop at 0.05 eV/Å, so either may be a shelf and no true minimum. It's the highest point of a path of several stages, not all of which DFT followed.", "top_above_the_reactants_eV": {"rev-vdW-DF2": 0.79, "r²SCAN+rVV10": 0.74, "optB88-vdW": 0.89, "RPBE": 1.15, "range": "0.41 eV, 46% of their mean size (0.15 eV without RPBE)"}, "reaction_energy_eV": {"rev-vdW-DF2": 0.36, "r²SCAN+rVV10": 0.25, "optB88-vdW": 0.38, "RPBE": 0.65, "range": "0.40 eV, 98% of their mean size (0.13 eV without RPBE)", "signs": "agree"}, "rates": {"about": "By transition-state theory, at kT/h over the highest in free energy of the top and the two sides, with no tunnelling, diffusion or count of equivalent paths. Where two fragments meet, a constant is per site, and is to be multiplied by both coverages. The adsorbate's atoms vibrate harmonically on a rigid slab, with imaginary modes and those under 50 cm⁻¹ raised to that, which understates the entropy of what is loosely bound.", "°C": [200, 300, 400], "forward": {"rev-vdW-DF2_zero_point_change_to_the_top_eV": -0.06, "rev-vdW-DF2_prefactor_over_the_top_at_300_°C_per_s": "1.6e+12", "log10_rate_constant_per_s": {"rev-vdW-DF2": [4.4, 5.8, 6.8], "r²SCAN+rVV10": [5.0, 6.3, 7.2], "optB88-vdW": [3.4, 4.9, 6.0], "RPBE": [0.6, 2.7, 4.1], "range": [4.4, 3.6, 3.1], "range_without_RPBE": [1.6, 1.4, 1.2]}}, "backward": {"rev-vdW-DF2_zero_point_change_to_the_top_eV": -0.13, "rev-vdW-DF2_prefactor_over_the_top_at_300_°C_per_s": "5.8e+12", "log10_rate_constant_per_s": {"rev-vdW-DF2": [9.5, 10.1, 10.6], "r²SCAN+rVV10": [8.9, 9.6, 10.2], "optB88-vdW": [8.6, 9.4, 9.9], "RPBE": [8.7, 9.5, 10.0], "range": [0.9, 0.7, 0.7], "range_without_RPBE": [0.9, 0.7, 0.7]}}}, "in_rev-vdW-DF2": {"apart": {"Ni(CH2CHCH2)*": "Ni to 3 Ni", "H*": "H to 3 Ni", "Ni*": "Ni to 3 Ni", "CH3CHCH2*": "C to 3 Ni; C to 1 Ni"}, "along_the_path": {"before": {"eV_against_the_top_on_the_structures_mesh": -0.61, "parting_Ni1–C2_Å": 1.95, "forming_C2–H10_Å": 3.48, "bonded": "Ni to 3 Ni; C to 1 Ni; C to 3 Ni; H to 1 Ni"}, "top": {"eV_against_the_top_on_the_structures_mesh": 0.0, "parting_Ni1–C2_Å": 1.96, "forming_C2–H10_Å": 1.75, "bonded": "Ni to 3 Ni; C to 3 Ni"}, "after": {"eV_against_the_top_on_the_structures_mesh": -0.46, "parting_Ni1–C2_Å": 2.25, "forming_C2–H10_Å": 1.14, "bonded": "Ni to 3 Ni; C to 1 Ni; C to 3 Ni"}}, "at_the_top": {"bonds_to_the_slab_Å": {"Ni1–Ni(s)": [2.29, 2.32, 2.47], "C7–Ni(s)": [2.07, 2.18, 2.34]}, "own_bonds_Å": {"Ni1–C2": 1.96, "Ni1–C5": 2.04, "C2–C5": 1.45, "C5–C7": 1.48, "Ni1–H10": 1.48}, "bader_charge_e": -0.13, "bader_charges_e": {"Ni1": 0.22, "C2": -0.09, "C5": -0.1, "C7": -0.26}, "work_function_eV": {"clean": 5.33, "with_it": 4.41}, "d_band_centre_of_the_bonded_atoms_when_clean_eV": -1.46, "moment_of_the_cell_μB": {"clean": 41.45, "with_it": 40.76}, "largest_move_of_a_slab_atom_Å": 0.14, "wavenumbers_cm-1": "573i 63 79 122 126 170 194 315 329 405 431 519 644 815 856 911 1007 1028 1065 1155 1178 1275 1355 1420 1935 2583 2813 2998 3004 3079", "structure_Å": "Ni1 0.00 0.00 1.83; C2 -0.76 0.98 3.35; H3 -0.67 0.50 4.33; H4 -0.53 2.05 3.36; C5 -1.85 0.53 2.50; H6 -2.28 -0.45 2.72; C7 -2.76 1.42 1.75; H8 -2.69 2.48 2.07; H9 -3.83 1.08 1.91; H10 0.86 0.46 2.95; Ni(s) 0.94 0.91 -0.04; Ni(s) -0.34 -1.32 -0.04; Ni(s) -1.58 0.85 0.13; Ni(s) -4.03 0.87 0.07; Ni(s) -2.78 3.02 0.03"}}, "run_times": ["a search for a fragment's poses with the learned potential PET-MAD (73 atoms): 407 s on 16 vCPUs (AMD EPYC).", "a search for a step's saddles with the learned potential PET-MAD (74 atoms): 2,791 s on 16 vCPUs (Intel Xeon).", "rev-vdW-DF2 search for a saddle and its ends in our DFT code, with the learned potential PET-MAD choosing the steps (74 atoms): 6,517 s on 16 vCPUs (Intel Xeon).", "rev-vdW-DF2 relaxation of a slab in our DFT code (64 atoms): 78 s on 16 vCPUs (AMD EPYC).", "rev-vdW-DF2 single point on a slab in our DFT code, with a search for lower electronic states, 3 runs (64 to 74 atoms): 145 to 538 s each on 16 vCPUs (AMD EPYC, Intel Xeon).", "r²SCAN+rVV10 single point on a slab in our DFT code, with a search for lower electronic states, 2 runs (64 to 74 atoms): 499 to 550 s each on 16 vCPUs (AMD EPYC, Intel Xeon).", "optB88-vdW single point on a slab in our DFT code, with a search for lower electronic states, 2 runs (64 to 74 atoms): 158 to 283 s each on 16 vCPUs (AMD EPYC, Intel Xeon).", "RPBE single point on a slab in our DFT code, with a search for lower electronic states, 2 runs (64 to 74 atoms): 122 to 316 s each on 16 vCPUs (AMD EPYC, Intel Xeon).", "searches for saddles and their ends with a learned potential, and not DFT (74 atoms): 19 s on one shared H100.", "rev-vdW-DF2 force constants of an adsorbate by finite differences in our DFT code, 2 runs (74 atoms): 553 to 1,110 s each on 16 vCPUs (AMD EPYC, Intel Xeon)."]}